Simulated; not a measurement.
{"formula": "Li2CeMoF8", "space_group": "P-1", "property": "electric field gradients and quadrupole couplings", "method": {"name": "r²SCAN+U (U = 1 eV on Ce and 2.7 eV on Mo)", "program": "dft", "known_error": "In our tests on 74 crystals, none a known magnet or with a U, 83 quadrupole couplings lay typically 10% from the measured ones, but small ones can be far off, and in four salts with nearly degenerate d orbitals Fe's Mössbauer splittings were mostly 1.6 to 3 times too large."}, "notes": ["The gradients are for atoms at rest. Vzz is the tensor's principal value of largest size. A coupling is the size of eQVzz/h, for the isotope's tabulated quadrupole moment Q (Stone, IAEA, INDC(NDS)-0833, 2021). A site's number counts its element's sites in the structure's order.", "Spin–orbit coupling is left out, which can move the gradients at and beside Ce. In our tests it moved some heavy elements' by next to nothing, and Bi's in Bi₂Se₃ by over half.", "The gradients are those of the magnetic state, whose order, uneven filling of the orbitals or slight distortion can give a site a gradient or an asymmetry that the structure's symmetry forbids. Where it makes a site's atoms differ, the largest is given. An NQR line leaves out the hyperfine field of that order, which would split it.", "The remaining notes are on the crystal's structure and ground state.", "The gap in r²SCAN+U may be too narrow, but a U on Mo or W can also open a gap in a crystal that is really a metal.", "r²SCAN+U can choose the wrong magnetic order, or give one to a crystal that really has none."], "caution": "Some of these results are doubtful; see the notes after them.", "structure": {"cell": {"a": 4.154, "b": 5.002, "c": 7.409, "alpha": 83.96, "beta": 90.74, "gamma": 85.55}, "sites": [["Li", "2i", 0.4658, 0.461, 0.6944], ["Ce", "1a", 0, 0, 0], ["Mo", "1b", 0, 0, 0.5], ["F", "2i", 0.1538, 0.761, 0.7414], ["F", "2i", 0.1305, 0.7628, 0.2947], ["F", "2i", 0.355, 0.2669, 0.4877], ["F", "2i", 0.4296, 0.2567, 0.9398]], "relaxed_in": "r²SCAN+U (U = 1 eV on Ce and 2.7 eV on Mo)", "starting_structure": "a calculated one from the Alexandria database"}, "values": {"sites": {"Li": {"Vzz_1e21_V_per_m2": 0.118, "asymmetry": 0.19, "Vzz_axis": "at 65° to its shortest bond (to F)", "isotope": "7Li", "quadrupole_coupling_size_MHz": 0.114, "highest_NQR_line_MHz": 0.057}, "Ce": {"Vzz_1e21_V_per_m2": null}, "Mo": {"Vzz_1e21_V_per_m2": -5.31, "asymmetry": 0.95, "isotope": "95Mo", "quadrupole_coupling_size_MHz": 2.83, "highest_NQR_line_MHz": 0.754}, "F1": {"Vzz_1e21_V_per_m2": 6.11, "asymmetry": 0.69}, "F2": {"Vzz_1e21_V_per_m2": 6.83, "asymmetry": 0.5}, "F3": {"Vzz_1e21_V_per_m2": 7.84, "asymmetry": 0.25}, "F4": {"Vzz_1e21_V_per_m2": 2.01, "asymmetry": 0.8}}}, "ground_state": {"method": "r²SCAN+U", "program": "dft", "energy_above_hull_meV_per_atom": 75, "magnetic_order": "antiferromagnetic"}, "notes_on_the_results": {"notes": ["In 10²¹ V/m², Vzz comes out as −17.3 (asymmetry 0.92) at Ce. That isn't given as a value, since the f shell may be partly filled, and this calculation can't be relied on for which of its orbitals are filled.", "Where the asymmetry is near 1, Vzz's sign and axis say little.", "The remaining notes are on the crystal's structure and ground state.", "The crystal's relaxation moved far from the starting structure.", "The electrons with a U may settle in several states, and this is the lowest that a search found in this cell."]}, "run_times": {"this_property": ["r²SCAN+U single point with electric field gradients (24 atoms, 144 k-points, spin-polarised): 2.4 min on 16 vCPUs (Intel Xeon)."]}}